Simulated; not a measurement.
{"formula": "CeSiO4", "space_group": "I4_1/amd", "property": "point defect", "of": {"defect": "Cl on O's site"}, "method": {"name": "HSE06 supercell at one k-point, with the atoms held where r²SCAN left them after a search in PBEsol, and corrected for its size", "program": "VASP 6.6.1, with our DFT code for the band gap and the permittivities, and pydefect 0.10.1 for the correction"}, "notes": ["Charges from +1 to −1 were calculated, in a supercell of 72 atoms whose images lie 9.9 Å apart. There, at one mean-value k-point, away from Γ, VASP relaxed ten defect structures with PBEsol, and then, with r²SCAN, the best at each charge that the defect held. A relaxation stops, often at its first step in the second functional, once it is predicted to gain under 4 meV more in the first or 8 meV in the second, and that gain is counted. One that runs out of steps may have up to 50 meV left. The size correction (after Kumagai and Oba) uses a static permittivity of 16 to 22 by axis.", "The remaining notes are on the crystal's structure and ground state.", "The gap in r²SCAN is typically 20 to 30% too narrow, by our tests."], "caution": "Some of these results are doubtful; see the notes after them.", "structure": {"origin_choice": 2, "cell": {"a": 6.996, "c": 6.234}, "sites": [["Ce", "4a", 0, 0.75, 0.125], ["Si", "4b", 0, 0.25, 0.375], ["O", "16h", 0, 0.0712, 0.2066]], "relaxed_in": "r²SCAN", "starting_structure": "a measured one from the Crystallography Open Database"}, "values": {"stable_charges": null, "transition_levels": null}, "ground_state": {"method": "r²SCAN", "program": "our DFT code", "energy_above_hull_meV_per_atom": 22, "magnetic_order": "none"}, "notes_on_the_results": {"notes": ["VASP then ran HSE06 on two of the defect's structures and on the perfect cell, with the atoms held. Those are the states that were stable in r²SCAN or might become so, and the hybrid hasn't tested any other charge. The valence-band top is the perfect cell's highest level, moved by r²SCAN's step from its k-point to the true top, and the gap of 3.2 eV is HSE06's by our DFT code.", "Its levels in HSE06 aren't settled, since not every run finished soundly.", "Counting from the valence-band top, the study from r²SCAN's energies, in the same gap, has (+1/0) at 2.51 eV. That study's energy at a charge of 0 isn't plain r²SCAN's, whose self-interaction tends to spread a carrier. The trapped electron's energy is taken from its orbital, as calculated in the same structure without that carrier.", "These further numbers aren't settled. HSE06 has only a state at a charge of +1, and so no level."], "on_the_method": {"known_error": "Twenty donors' levels were 0.13 eV from measured ones on average, but the eight deeper than 0.1 eV were 0.3 off and the worst 1.2."}}, "run_times": {"this_property": ["Our DFT code, r²SCAN single point (12 atoms, 4×4×4 k-mesh): 7 s on 4 vCPUs (Intel Xeon 6975P-C).", "Our DFT code, HSE06 single point with band energies (12 atoms, 4×4×4 k-mesh, bands at 3 k-points): 31 s on 16 vCPUs (Intel Xeon).", "Our DFT code, r²SCAN single point with band energies (12 atoms, 5×5×5 k-mesh, bands at 4 k-points): 8 s on 4 vCPUs (Intel Xeon).", "Our DFT code, r²SCAN DFPT Γ-point phonons, permittivity and Born charges with their ground state (12 atoms, 5×5×5 k-mesh, 6×6×6 k-mesh for the field's response in a reduced basis, 12×12×12 k-mesh for the sum of the electric susceptibility): 4.5 min on 16 vCPUs (Intel Xeon).", "pydefect, finite-size charge corrections, 17 runs: 1 to 3 s each on 4 vCPUs (AMD EPYC), summing to 44 s.", "Its runs, timed or not, include those on the perfect crystal, and the semilocal search for the defect's structures."]}}